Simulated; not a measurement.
{"formula": "KBi(NO3)Cl3", "space_group": "P2_1/c", "property": "Bader charges", "method": {"name": "r²SCAN, with Bader's analysis of the density", "program": "our DFT code", "known_error": "In our tests on over 100 crystals, our DFT code's and VASP's mean charges of an element differed by 0.01 e in the median, and by about 0.3 e at most, in perchlorates, where our DFT code's match a calculation with all the electrons."}, "notes": ["A Bader charge is not an oxidation state: in a salt it's usually smaller, and in an alloy it also counts how the atoms share the space.", "Our own script averages the atoms' charges, and gives any maximum of the density on a bond between two like atoms of a non-metal or metalloid to those atoms.", "The values leave out spin–orbit coupling.", "The remaining notes are on the crystal's structure and ground state.", "With spin–orbit coupling a gap in r²SCAN is usually too narrow, so it needn't be nearer the real one than the gap without."], "caution": "The crystal's structure or ground state is in some doubt; see the notes after the results.", "values": {"mean_charges_e": {"K": 0.89, "Bi": 1.84, "N": 0.88, "Cl": -0.63, "O": -0.57}, "mean_basin_volumes_Å3": {"K": 21.4, "Bi": 19.5, "N": 5.8, "Cl": 30.9, "O": 15.3}}, "structure": {"cell": {"a": 9.204, "b": 8.69, "c": 9.565, "beta": 103.48}, "sites": [["K", "4e", 0.1396, 0.1025, 0.2982], ["Bi", "4e", 0.3497, 0.5911, 0.2994], ["N", "4e", 0.1746, 0.6997, 0.5415], ["Cl", "4e", 0.1418, 0.0778, 0.641], ["Cl", "4e", 0.3646, 0.1411, 0.9782], ["Cl", "4e", 0.4596, 0.5469, 0.814], ["O", "4e", 0.1151, 0.6244, 0.4322], ["O", "4e", 0.1217, 0.7987, 0.1503], ["O", "4e", 0.2927, 0.7254, 0.0421]], "relaxed_in": "r²SCAN", "starting_structure": "a calculated one from the Materials Project"}, "ground_state": {"method": "r²SCAN", "program": "our DFT code", "energy_above_hull_meV_per_atom": 0, "magnetic_order": "none"}, "notes_on_the_results": {"notes": ["The remaining notes are on the crystal's structure and ground state.", "The crystal's relaxation moved far from the starting structure.", "The ground state's band edges weren't searched for again with spin–orbit coupling, so its gap with that may be too wide.", "Without spin–orbit coupling, a wide gap in r²SCAN of an oxide of Bi is typically within about 10% of the measured edge of absorption."]}, "run_times": {"this_property": ["Our DFT code, r²SCAN single point with Bader charges (36 atoms, 60 k-points): 26 s on 16 vCPUs (AMD EPYC)."]}}